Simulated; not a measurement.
{"formula": "Cr2C", "space_group": "Pnma", "property": "electric field gradients and quadrupole couplings", "method": {"name": "r²SCAN", "program": "dft", "known_error": "In our tests on 74 crystals, none a known magnet or with a U, 83 quadrupole couplings lay typically 10% from the measured ones, but small ones can be far off, and in four salts with nearly degenerate d orbitals Fe's Mössbauer splittings were mostly 1.6 to 3 times too large."}, "notes": ["The gradients are for atoms at rest. Vzz is the tensor's principal value of largest size. A coupling is the size of eQVzz/h, for the isotope's tabulated quadrupole moment Q (Stone, IAEA, INDC(NDS)-0833, 2021). A site's number counts its element's sites in the structure's order.", "The gradients are those of the magnetic state, whose order, uneven filling of the orbitals or slight distortion can give a site a gradient or an asymmetry that the structure's symmetry forbids. Where it makes a site's atoms differ, the largest is given. An NQR line leaves out the hyperfine field of that order, which would split it.", "The remaining notes are on the crystal's structure and ground state.", "r²SCAN puts the magnetic metals Cr, Fe and Co too low in energy beside many of their compounds, so one that has been made can seem unstable, most of all where that element is among its competing phases.", "r²SCAN can give a metal moments that are too large, or that the real one lacks, and can choose the wrong order."], "caution": "Some of these results are doubtful; see the notes after them.", "structure": {"cell": {"a": 9.694, "b": 2.847, "c": 4.354}, "sites": [["Cr", "4c", 0.0478, 0.25, 0.2493], ["Cr", "4c", 0.2001, 0.25, 0.7725], ["C", "4c", 0.372, 0.25, 0.011]], "relaxed_in": "r²SCAN", "starting_structure": "a calculated one from the Open Quantum Materials Database"}, "values": {"sites": {"Cr1": {"Vzz_1e21_V_per_m2": -0.87, "asymmetry": 0.47, "Vzz_axis": "at 56° to its shortest bond (to C)", "isotope": "53Cr", "quadrupole_coupling_size_MHz": 3.17, "highest_NQR_line_MHz": 1.65}, "Cr2": {"Vzz_1e21_V_per_m2": -4.04, "asymmetry": 0.41, "Vzz_axis": "at 50° to its shortest bond (to C)", "isotope": "53Cr", "quadrupole_coupling_size_MHz": 14.7, "highest_NQR_line_MHz": 7.53}, "C": {"Vzz_1e21_V_per_m2": -0.27, "asymmetry": 0.89}}}, "ground_state": {"method": "r²SCAN", "program": "dft", "energy_above_hull_meV_per_atom": 51, "magnetic_order": "antiferromagnetic"}, "notes_on_the_results": {"notes": ["By Löwdin's projections, Cr1's d orbitals hold 5.05 electrons, and dxy + dx²−y² − (dxz + dyz)/2 − dz² is −0.01, with z along the axis of Vzz; Cr2's d orbitals hold 5.08 electrons, and dxy + dx²−y² − (dxz + dyz)/2 − dz² is +0.05, with z along the axis of Vzz. These counts move charge from anions to cations, so they compare only between sites with like neighbours, and to about 0.03 electron. A positive imbalance makes Vzz more positive, but uneven p orbitals, which aren't counted, often outweigh it.", "At C, a coarser mesh of k-points may change the gradient by up to a quarter, or by 0.04 × 10²¹ V/m² where it is small.", "Where the asymmetry is near 1, Vzz's sign and axis say little.", "The remaining notes are on the crystal's structure and ground state.", "Another structure of this formula, one built by analogy with a form of V₂C, in space group Pbcn, lies 46 meV per atom below the crystal.", "In its magnetic order, a distortion strains the crystal by up to 0.8%, which is averaged out in the structure that is given."]}, "run_times": {"this_property": ["r²SCAN single point with electric field gradients, 2 runs (24 atoms, spin-polarised): 2.8 min (378 k-points) and 4.6 min (770 k-points) on 16 vCPUs (AMD EPYC).", "r²SCAN single point (24 atoms, 378 k-points, spin-polarised): 3.2 min on 16 vCPUs (AMD EPYC).", "Together these used 2.8 vCPU-hours."]}}